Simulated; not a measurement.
{"formula": "Tm5Si2Sb2", "space_group": "Cmce", "property": "vacancy", "of": {"defect": "Si vacancy", "charge": 0}, "method": {"name": "r²SCAN supercell, relaxed in a fixed cell", "program": "our DFT code", "known_error": "In 25 pure metals the vacancy's energy was 0.3 eV from the measured one on average and up to 1.1 eV off; no alloy or metallic compound was checked, and of magnetic compounds only two oxides, whose O vacancies were 0.3 and 0.9 eV too high."}, "notes": ["It is in a supercell of 54 atoms that repeats every 10.9 Å.", "Its cell was run without spin, so no moment was looked for.", "The 4f electrons of Tm are held in the core, so their moments are left out, and their number can't change beside a vacancy.", "In the compound the chemical potential of Si is at most its element's, and wherever it is lower, the vacancy costs less by as much.", "The values leave out spin–orbit coupling.", "The remaining notes are on the crystal's structure and ground state.", "Tm is calculated as trivalent, with its 4f electrons held in the core, so their moment and levels are left out. Its PAW file is pslibrary's, regenerated with an added f projector that was set by agreement with VASP.", "The ground state's values with spin–orbit coupling are our DFT code's without it, plus the changes that VASP finds in r²SCAN, since our DFT code can't add it with our PAW files that hold 4f electrons in the core."], "values": {"formation_energy_with_its_atom_put_in_its_element_eV": 3.46, "the_same_with_no_atom_moved_eV": 3.57, "element_as": "Si (space group Fd-3m)", "change_of_net_moment_without_4f_moments_muB": null}, "structure": {"cell": {"a": 14.833, "b": 7.727, "c": 7.749}, "sites": [["Tm", "4a", 0, 0, 0], ["Tm", "16g", 0.1249, 0.1641, 0.336], ["Si", "8f", 0, 0.1349, 0.6338], ["Sb", "8d", 0.2051, 0, 0]], "relaxed_in": "r²SCAN", "starting_structure": "a measured one from the Crystallography Open Database"}, "ground_state": {"method": "r²SCAN", "program": "our DFT code", "energy_above_hull_meV_per_atom": 0, "magnetic_order_without_4f_moments": "none"}, "notes_on_the_results": {"notes": ["Relaxing moves the nearest atoms: 8 Tm by 0.03 Å outwards on average; 1 Si by 0.02 Å outwards.", "A learned potential (PET-OMat) gave DFT its first guess, and found no other low minimum by pushing the atoms around this vacancy."]}, "run_times": {"this_property": ["The learned potential PET-OMat, relaxations of a supercell with a vacancy (53 atoms, 1 defect position): 21 s on 16 vCPUs (AMD EPYC).", "Our DFT code, r²SCAN relaxation in a fixed cell, 2 runs (12 k-points): 24 s (53 atoms, 5 steps) and 48 s (54 atoms, 4 steps) on 16 vCPUs.", "Our DFT code, r²SCAN single point, 3 runs: from 39 s (53 atoms, 12 k-points) to 4.4 min (53 atoms, 120 k-points) on 16 vCPUs (Intel Xeon), summing to 7.0 min.", "Our DFT code, r²SCAN single point (18 atoms, 36 k-points): 30 s on 4 vCPUs (Intel Xeon).", "Together these used 2.3 vCPU-hours.", "Its runs, timed or not, include those on the perfect crystal, but not any shared ones behind its element's energy."]}}